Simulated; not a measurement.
{"series": "HfO2 with 2n La on cation sites and n Mo on cation sites, in a cell of 32 formula units, stress-free", "what_changes": "the number n", "about": "These values are gathered from the members' own records, and the series may have further members that aren't given here. A pair of members is compared in the methods that have both. The methods disagree on it if two put it in opposite orders, each by more than any stated margin, and it's otherwise too close to tell if one is within that margin. Signs are counted likewise. A percentage is null where the mean size is within the margin. Agreement between methods doesn't show that they're right.", "quantities": [{"quantity": "the monoclinic (P2₁/c) phase's energy over the polar phase's, in meV per formula unit", "methods_and_checks": ["DFT, from structures that the learned potential PET-MAD proposed. Each semilocal functional has its own relaxations, and any other method is a single point on those of r²SCAN+rVV10. The nearest checks against measurements follow, for r²SCAN+rVV10. The tetragonal phase's energy over the monoclinic's at 0 K, against the heats of that change in hot HfO2 and ZrO2: 28% too high on 2 values (mark 30%); the change is 98% off. This missed our marks. Whether the dopants with which one lab found a high remanent polarisation (Y, La, Sr, Ba, Nd, Sm and Er) favour polar over monoclinic HfO2, at 6.25%, more than those with a low one (Al, Ga, In, Mg, Co and Ni): 42 of 42 pairs go the right way. This met our marks. The order within either group wasn't tested. Which way HfO2's phases move with more Y, Sr, Ba, Mg or Ce, against experiment: 5 of 6 go the right way. This met our marks. The wrong one is Mg's."], "members": [{"member": "n = 0 (Hf32O64)", "r²SCAN+rVV10": -44.2, "r²SCAN": -61.7, "PBEsol": -60.8, "LDA": -49.6, "HSE06": -69.3, "RPA@r²SCAN": -45.1}, {"member": "n = 1 (Hf29La2MoO64)", "r²SCAN+rVV10": -21.7, "r²SCAN": -38.4, "PBEsol": -38.5, "LDA": -26.6, "HSE06": -46.2}, {"member": "n = 2 (Hf26La4Mo2O64)", "note": "Its own record lists a doubt. The cell that is listed as the monoclinic phase is strongly distorted, and lies 38% of the way to the tetragonal phase.", "r²SCAN": -38.9, "PBEsol": -29.1, "LDA": -13.6, "HSE06": -51.5}]}, {"quantity": "the tetragonal (P4₂/nmc) phase's energy over the polar phase's, in meV per formula unit", "methods_and_checks": ["DFT, from structures that the learned potential PET-MAD proposed. Each semilocal functional has its own relaxations, and any other method is a single point on those of r²SCAN+rVV10. The nearest checks against measurements follow, for r²SCAN+rVV10. The tetragonal phase's energy over the monoclinic's at 0 K, against the heats of that change in hot HfO2 and ZrO2: 28% too high on 2 values (mark 30%); the change is 98% off. This missed our marks. Whether the dopants with which one lab found a high remanent polarisation (Y, La, Sr, Ba, Nd, Sm and Er) favour polar over monoclinic HfO2, at 6.25%, more than those with a low one (Al, Ga, In, Mg, Co and Ni): 42 of 42 pairs go the right way. This met our marks. The order within either group wasn't tested. Which way HfO2's phases move with more Y, Sr, Ba, Mg or Ce, against experiment: 5 of 6 go the right way. This met our marks. The wrong one is Mg's."], "members": [{"member": "n = 0 (Hf32O64)", "r²SCAN+rVV10": 81.3, "r²SCAN": 82.7, "PBEsol": 75.3, "LDA": 68.3, "HSE06": 77.2, "RPA@r²SCAN": 74.4}, {"member": "n = 1 (Hf29La2MoO64)", "note": "Its own record lists a doubt. The cell that is listed as tetragonal is so only on average. It has distorted with the cell's own period, and only 48% of the Hf and Zr that could have eight bonds keep them. An undistorted tetragonal phase would lie higher.", "r²SCAN+rVV10": 29.0, "r²SCAN": 28.7, "PBEsol": 25.4, "LDA": 13.8, "HSE06": 23.2}, {"member": "n = 2 (Hf26La4Mo2O64)", "note": "Its own record lists a doubt. The cell that is listed as tetragonal is so only on average. It has distorted with the cell's own period, and only 35% of the Hf and Zr that could have eight bonds keep them. An undistorted tetragonal phase would lie higher.", "r²SCAN+rVV10": -17.1, "r²SCAN": -18.8, "PBEsol": -18.8, "LDA": -19.0, "HSE06": -26.0}], "agreement": {"margin": 2.0, "all methods": {"on_each_member's_sign": {"agree": 3, "disagree": 0}, "on_each_pair's_order": {"agree": 3, "disagree": 0}}, "r²SCAN against r²SCAN+rVV10": {"on_each_member's_sign": {"agree": 3, "disagree": 0}, "on_each_pair's_order": {"agree": 3, "disagree": 0}, "mean_difference": -0.2, "mean_absolute_difference_as_percent_of_the_mean_size": 2.7, "mean_absolute_difference_in_changes_between_members_as_percent_of_their_mean_size": 3.2}, "PBEsol against r²SCAN+rVV10": {"on_each_member's_sign": {"agree": 3, "disagree": 0}, "on_each_pair's_order": {"agree": 3, "disagree": 0}, "mean_difference": -3.77, "mean_absolute_difference_as_percent_of_the_mean_size": 8.9, "mean_absolute_difference_in_changes_between_members_as_percent_of_their_mean_size": 4.4}, "LDA against r²SCAN+rVV10": {"on_each_member's_sign": {"agree": 3, "disagree": 0}, "on_each_pair's_order": {"agree": 3, "disagree": 0}, "mean_difference": -10.0, "mean_absolute_difference_as_percent_of_the_mean_size": 23.6, "mean_absolute_difference_in_changes_between_members_as_percent_of_their_mean_size": 13.5}, "HSE06 against r²SCAN+rVV10": {"on_each_member's_sign": {"agree": 3, "disagree": 0}, "on_each_pair's_order": {"agree": 3, "disagree": 0}, "mean_difference": -6.27, "mean_absolute_difference_as_percent_of_the_mean_size": 14.8, "mean_absolute_difference_in_changes_between_members_as_percent_of_their_mean_size": 4.9}}}, {"quantity": "the polar phase's gap, in eV", "methods_and_checks": ["DFT, from structures that the learned potential PET-MAD proposed. Each semilocal functional has its own relaxations, and any other method is a single point on those of r²SCAN+rVV10. The gap counts a defect's level. The nearest checks against measurements follow. The HSE06 gap, against a film of Hf0.5Zr0.5O2: 6% too high on 1 value (mark 10%). This met our marks."], "members": [{"member": "n = 0 (Hf32O64)", "r²SCAN+rVV10": 4.98, "r²SCAN": 4.98, "PBEsol": 4.38, "LDA": 4.37, "HSE06": 6.14, "G₀W₀@r²SCAN": 6.47}, {"member": "n = 1 (Hf29La2MoO64)", "r²SCAN+rVV10": 2.13, "r²SCAN": 2.19, "PBEsol": 1.88, "LDA": 1.85, "HSE06": 3.13}, {"member": "n = 2 (Hf26La4Mo2O64)", "r²SCAN+rVV10": 2.08, "r²SCAN": 2.13, "PBEsol": 1.84, "LDA": 1.81, "HSE06": 3.06}], "agreement": {"margin": 0.03, "all methods": {"on_each_member's_sign": {"agree": 3, "disagree": 0}, "on_each_pair's_order": {"agree": 3, "disagree": 0}}, "r²SCAN against r²SCAN+rVV10": {"on_each_member's_sign": {"agree": 3, "disagree": 0}, "on_each_pair's_order": {"agree": 3, "disagree": 0}, "mean_difference": 0.0367, "mean_absolute_difference_as_percent_of_the_mean_size": 1.2, "mean_absolute_difference_in_changes_between_members_as_percent_of_their_mean_size": 2.1}, "PBEsol against r²SCAN+rVV10": {"on_each_member's_sign": {"agree": 3, "disagree": 0}, "on_each_pair's_order": {"agree": 3, "disagree": 0}, "mean_difference": -0.363, "mean_absolute_difference_as_percent_of_the_mean_size": 11.9, "mean_absolute_difference_in_changes_between_members_as_percent_of_their_mean_size": 12.4}, "LDA against r²SCAN+rVV10": {"on_each_member's_sign": {"agree": 3, "disagree": 0}, "on_each_pair's_order": {"agree": 3, "disagree": 0}, "mean_difference": -0.387, "mean_absolute_difference_as_percent_of_the_mean_size": 12.6, "mean_absolute_difference_in_changes_between_members_as_percent_of_their_mean_size": 11.7}, "HSE06 against r²SCAN+rVV10": {"on_each_member's_sign": {"agree": 3, "disagree": 0}, "on_each_pair's_order": {"agree": 3, "disagree": 0}, "mean_difference": 1.05, "mean_absolute_difference_as_percent_of_the_mean_size": 34.2, "mean_absolute_difference_in_changes_between_members_as_percent_of_their_mean_size": 6.2}}}, {"quantity": "the barrier to uniform reversal by the tetragonal structure, in meV per formula unit", "methods_and_checks": ["DFT, from structures that the learned potential PET-MAD proposed. Each semilocal functional has its own relaxations, and any other method is a single point on those of r²SCAN+rVV10. A barrier is its top over the starting state, so it leaves out the larger climb from any lower structure on the way. Barriers have no measured values. The nearest checks against measurements follow, for r²SCAN+rVV10. The steepest slope of a uniform reversal's energy against its polarisation, on the route where it's least, against the coercive fields along c of (111) HfO2 films with Ce, Y or Zr: 7.7 times as large on 5 values (mark 50%). This missed our marks. Films switch by nuclei and moving walls."], "members": [{"member": "n = 0 (Hf32O64)", "r²SCAN+rVV10": 85.6, "r²SCAN": 84.6, "PBEsol": 79.8, "LDA": 78.9, "HSE06": 80.2, "RPA@r²SCAN": 83.9}, {"member": "n = 1 (Hf29La2MoO64)", "r²SCAN+rVV10": 49.7, "r²SCAN": 47.7, "PBEsol": 45.5, "LDA": 46.0, "HSE06": 42.2}, {"member": "n = 2 (Hf26La4Mo2O64)", "note": "No value, as the reversed state relaxed to a structure nearer to the Pbcn phase."}], "agreement": {"margin": 2.0, "all methods": {"on_each_member's_sign": {"agree": 2, "disagree": 0}, "on_each_pair's_order": {"agree": 1, "disagree": 0}}, "r²SCAN against r²SCAN+rVV10": {"on_each_member's_sign": {"agree": 2, "disagree": 0}, "on_each_pair's_order": {"agree": 1, "disagree": 0}, "mean_difference": -1.5, "mean_absolute_difference_as_percent_of_the_mean_size": 2.2, "mean_absolute_difference_in_changes_between_members_as_percent_of_their_mean_size": 2.8}, "PBEsol against r²SCAN+rVV10": {"on_each_member's_sign": {"agree": 2, "disagree": 0}, "on_each_pair's_order": {"agree": 1, "disagree": 0}, "mean_difference": -5.0, "mean_absolute_difference_as_percent_of_the_mean_size": 7.4, "mean_absolute_difference_in_changes_between_members_as_percent_of_their_mean_size": 4.5}, "LDA against r²SCAN+rVV10": {"on_each_member's_sign": {"agree": 2, "disagree": 0}, "on_each_pair's_order": {"agree": 1, "disagree": 0}, "mean_difference": -5.2, "mean_absolute_difference_as_percent_of_the_mean_size": 7.7, "mean_absolute_difference_in_changes_between_members_as_percent_of_their_mean_size": 8.4}, "HSE06 against r²SCAN+rVV10": {"on_each_member's_sign": {"agree": 2, "disagree": 0}, "on_each_pair's_order": {"agree": 1, "disagree": 0}, "mean_difference": -6.45, "mean_absolute_difference_as_percent_of_the_mean_size": 9.5, "mean_absolute_difference_in_changes_between_members_as_percent_of_their_mean_size": 5.8}}}, {"quantity": "the barrier to uniform reversal across the cation planes, in meV per formula unit", "methods_and_checks": ["DFT, from structures that the learned potential PET-MAD proposed. Each semilocal functional has its own relaxations, and any other method is a single point on those of r²SCAN+rVV10. A barrier is its top over the starting state, so it leaves out the larger climb from any lower structure on the way. Barriers have no measured values. The nearest checks against measurements follow, for r²SCAN+rVV10. The steepest slope of a uniform reversal's energy against its polarisation, on the route where it's least, against the coercive fields along c of (111) HfO2 films with Ce, Y or Zr: 7.7 times as large on 5 values (mark 50%). This missed our marks. Films switch by nuclei and moving walls."], "members": [{"member": "n = 0 (Hf32O64)", "r²SCAN+rVV10": 167.7, "r²SCAN": 182.0, "PBEsol": 170.5, "LDA": 166.2, "HSE06": 200.1, "RPA@r²SCAN": 180.2}, {"member": "n = 1 (Hf29La2MoO64)", "r²SCAN+rVV10": 150.6, "r²SCAN": 163.6, "PBEsol": 150.5, "LDA": 147.0, "HSE06": 179.6}, {"member": "n = 2 (Hf26La4Mo2O64)", "r²SCAN+rVV10": 163.2, "r²SCAN": 175.8, "PBEsol": 160.5, "LDA": 156.8, "HSE06": 193.2}], "agreement": {"margin": 2.0, "all methods": {"on_each_member's_sign": {"agree": 3, "disagree": 0}, "on_each_pair's_order": {"agree": 3, "disagree": 0}}, "r²SCAN against r²SCAN+rVV10": {"on_each_member's_sign": {"agree": 3, "disagree": 0}, "on_each_pair's_order": {"agree": 3, "disagree": 0}, "mean_difference": 13.3, "mean_absolute_difference_as_percent_of_the_mean_size": 8.3, "mean_absolute_difference_in_changes_between_members_as_percent_of_their_mean_size": 9.9}, "PBEsol against r²SCAN+rVV10": {"on_each_member's_sign": {"agree": 3, "disagree": 0}, "on_each_pair's_order": {"agree": 3, "disagree": 0}, "mean_difference": 0.0, "mean_absolute_difference_as_percent_of_the_mean_size": 1.2, "mean_absolute_difference_in_changes_between_members_as_percent_of_their_mean_size": 32.2}, "LDA against r²SCAN+rVV10": {"on_each_member's_sign": {"agree": 3, "disagree": 0}, "on_each_pair's_order": {"agree": 3, "disagree": 0}, "mean_difference": -3.83, "mean_absolute_difference_as_percent_of_the_mean_size": 2.4, "mean_absolute_difference_in_changes_between_members_as_percent_of_their_mean_size": 28.7}, "HSE06 against r²SCAN+rVV10": {"on_each_member's_sign": {"agree": 3, "disagree": 0}, "on_each_pair's_order": {"agree": 3, "disagree": 0}, "mean_difference": 30.5, "mean_absolute_difference_as_percent_of_the_mean_size": 19.0}}}, {"quantity": "the barrier on the lowest free path found, in meV per formula unit", "methods_and_checks": ["DFT, from structures that the learned potential PET-MAD proposed. Each semilocal functional has its own relaxations, and any other method is a single point on those of r²SCAN+rVV10. A barrier is its top over the starting state, so it leaves out the larger climb from any lower structure on the way. On a free path the rows of atoms needn't reverse in step, so its barrier depends on the cell's size. The main method is r²SCAN+rVV10. The other methods have only the saddle that is highest in the main one. Barriers have no measured values. The nearest checks against measurements follow, for r²SCAN+rVV10. The steepest slope of a uniform reversal's energy against its polarisation, on the route where it's least, against the coercive fields along c of (111) HfO2 films with Ce, Y or Zr: 7.7 times as large on 5 values (mark 50%). This missed our marks. Films switch by nuclei and moving walls."], "members": [{"member": "n = 0 (Hf32O64)", "r²SCAN+rVV10": 60.9, "r²SCAN": 65.4, "PBEsol": 60.0, "LDA": 59.7}, {"member": "n = 1 (Hf29La2MoO64)", "note": "Its own record lists a doubt. On the free path HSE06 has only a point at the r²SCAN+rVV10 top, and is much lower there. Its own top may lie elsewhere on that path and be higher.", "r²SCAN+rVV10": 36.2, "r²SCAN": 32.6, "PBEsol": 33.6, "LDA": 35.5, "HSE06": 25.1}, {"member": "n = 2 (Hf26La4Mo2O64)", "note": "Not every route had a reversed state to search towards. Its own record lists a doubt. In PET-MAD the free path passes through a structure 21 meV per formula unit below both polar states. The barrier that is given counts from the start, and the climb out of that structure is larger.", "r²SCAN+rVV10": 17.9, "r²SCAN": 16.2, "PBEsol": 15.2, "LDA": 16.5, "HSE06": 14.1}]}, {"quantity": "the polarisation that reverses by the tetragonal structure, in μC/cm²", "methods_and_checks": ["DFT, from structures that the learned potential PET-MAD proposed. Each semilocal functional has its own relaxations, and any other method is a single point on those of r²SCAN+rVV10. The nearest checks against measurements follow, for r²SCAN+rVV10. The polarisation by the tetragonal route, against spontaneous ones inferred from Y-doped HfO2 films: 12% off on 3 values (mark 20%). This met our marks. That polarisation, against √3 times the remanent one of (111) HfO2 films with Ce, Y or Zr: 2.1 times as large on 5 values (mark 20%); the changes are 46% off; 2 of 2 go the right way. This missed our marks. A remanent value counts only the part of a film that is polar and switches."], "members": [{"member": "n = 0 (Hf32O64)", "r²SCAN+rVV10": 53.9, "r²SCAN": 52.2, "PBEsol": 54.4, "LDA": 56.9}, {"member": "n = 1 (Hf29La2MoO64)", "r²SCAN+rVV10": 51.5, "r²SCAN": 48.7, "PBEsol": 51.5, "LDA": 54.4}, {"member": "n = 2 (Hf26La4Mo2O64)", "note": "No value, as the reversed state relaxed to a structure nearer to the Pbcn phase."}], "agreement": {"margin": 0.3, "all methods": {"on_each_member's_sign": {"agree": 2, "disagree": 0}, "on_each_pair's_order": {"agree": 1, "disagree": 0}}, "r²SCAN against r²SCAN+rVV10": {"on_each_member's_sign": {"agree": 2, "disagree": 0}, "on_each_pair's_order": {"agree": 1, "disagree": 0}, "mean_difference": -2.25, "mean_absolute_difference_as_percent_of_the_mean_size": 4.3, "mean_absolute_difference_in_changes_between_members_as_percent_of_their_mean_size": 45.8}, "PBEsol against r²SCAN+rVV10": {"on_each_member's_sign": {"agree": 2, "disagree": 0}, "on_each_pair's_order": {"agree": 1, "disagree": 0}, "mean_difference": 0.25, "mean_absolute_difference_as_percent_of_the_mean_size": 0.5, "mean_absolute_difference_in_changes_between_members_as_percent_of_their_mean_size": 20.8}, "LDA against r²SCAN+rVV10": {"on_each_member's_sign": {"agree": 2, "disagree": 0}, "on_each_pair's_order": {"agree": 1, "disagree": 0}, "mean_difference": 2.95, "mean_absolute_difference_as_percent_of_the_mean_size": 5.6, "mean_absolute_difference_in_changes_between_members_as_percent_of_their_mean_size": 4.2}}}, {"quantity": "the polarisation that reverses across the cation planes, in μC/cm²", "methods_and_checks": ["DFT, from structures that the learned potential PET-MAD proposed. Each semilocal functional has its own relaxations, and any other method is a single point on those of r²SCAN+rVV10. The nearest checks against measurements follow, for r²SCAN+rVV10. The polarisation by the tetragonal route, against spontaneous ones inferred from Y-doped HfO2 films: 12% off on 3 values (mark 20%). This met our marks. That polarisation, against √3 times the remanent one of (111) HfO2 films with Ce, Y or Zr: 2.1 times as large on 5 values (mark 20%); the changes are 46% off; 2 of 2 go the right way. This missed our marks. A remanent value counts only the part of a film that is polar and switches."], "members": [{"member": "n = 0 (Hf32O64)", "r²SCAN+rVV10": 68.2, "r²SCAN": 69.3, "PBEsol": 67.7, "LDA": 67.4}, {"member": "n = 1 (Hf29La2MoO64)", "r²SCAN+rVV10": 68.0, "r²SCAN": 69.8, "PBEsol": 68.2, "LDA": 67.5}, {"member": "n = 2 (Hf26La4Mo2O64)", "r²SCAN+rVV10": 74.4, "r²SCAN": 76.6, "PBEsol": 74.5, "LDA": 73.9}], "agreement": {"margin": 0.3, "all methods": {"on_each_member's_sign": {"agree": 3, "disagree": 0}, "on_each_pair's_order": {"agree": 2, "disagree": 0, "too_close_to_tell": 1}}, "r²SCAN against r²SCAN+rVV10": {"on_each_member's_sign": {"agree": 3, "disagree": 0}, "on_each_pair's_order": {"agree": 2, "disagree": 0, "too_close_to_tell": 1}, "mean_difference": 1.7, "mean_absolute_difference_as_percent_of_the_mean_size": 2.4, "mean_absolute_difference_in_changes_between_members_as_percent_of_their_mean_size": 17.2}, "PBEsol against r²SCAN+rVV10": {"on_each_member's_sign": {"agree": 3, "disagree": 0}, "on_each_pair's_order": {"agree": 2, "disagree": 0, "too_close_to_tell": 1}, "mean_difference": -0.0667, "mean_absolute_difference_as_percent_of_the_mean_size": 0.4, "mean_absolute_difference_in_changes_between_members_as_percent_of_their_mean_size": 10.9}, "LDA against r²SCAN+rVV10": {"on_each_member's_sign": {"agree": 3, "disagree": 0}, "on_each_pair's_order": {"agree": 2, "disagree": 0, "too_close_to_tell": 1}, "mean_difference": -0.6, "mean_absolute_difference_as_percent_of_the_mean_size": 0.9, "mean_absolute_difference_in_changes_between_members_as_percent_of_their_mean_size": 4.7}}}]}